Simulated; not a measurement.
{"formula": "LiAg5Br2Cl4", "space_group": "Amm2", "property": "spin–orbit splittings at the band edges", "method": {"name": "r²SCAN with spin–orbit coupling", "program": "dft", "known_error": "In our tests on 11 semiconductors with no atom heavier than tellurium, r²SCAN's split-off energies were typically 5% under the measured ones (in Carrier and Wei, arXiv:cond-mat/0403409), while its gaps are usually too narrow, and its spin splittings have had only one test against measurement (Sakano et al., arXiv:1205.3005)."}, "notes": ["The bands, and so the gap, were made self-consistent with spin–orbit coupling, with no atom moved.", "The remaining notes are on the crystal's structure and ground state.", "r²SCAN+rVV10 puts Cu's and Ag's filled d levels too high, so such a compound's gap is typically 1 to 2 eV too narrow, and can close."], "structure": {"cell": {"a": 7.89, "b": 11.641, "c": 6.096}, "sites": [["Li", "2a", 0, 0, 0], ["Ag", "2b", 0.5, 0, -0.0394], ["Ag", "8f", 0.2396, 0.2056, 0.5689], ["Br", "4e", 0.5, 0.1628, 0.2815], ["Cl", "4c", 0.224, 0, 0.7492], ["Cl", "4d", 0, 0.1624, 0.2251]], "relaxed_in": "r²SCAN+rVV10", "starting_structure": "a calculated one from the Alexandria database"}, "values": {"r²SCAN_gap_without_the_coupling_eV": 1.7, "r²SCAN_gap_with_the_coupling_eV": 1.67, "valence_top_at": "Γ", "conduction_bottom_at": "Γ", "valence_spin_splitting_meV": 4, "valence_spin_splitting_coefficient_α_eV_Å": 0.09, "conduction_spin_splitting_meV": 0, "conduction_spin_splitting_coefficient_α_eV_Å": "under 0.05"}, "ground_state": {"method": "r²SCAN+rVV10", "program": "dft", "energy_above_hull_meV_per_atom": 53, "magnetic_order": "none"}, "notes_on_the_results": {"notes": ["Without the coupling, neither edge is a threefold level that lies clear of the other bands, so no split-off energy is given.", "Spins at the valence edge: the band's two branches lie 4.2 meV apart. The edge lies 0.090 Å⁻¹ from Γ, where time reversal makes them meet, and under 1 meV higher than the band there. Near Γ they part by 2αk, with a linear coefficient α of 0.09 eV Å along [1 0 0] and next to nothing across it. The edge was found in a direction in which α is under 0.05 eV Å. The spins keep mostly to one axis, along [0 1 0]. Their component along it makes up 92% of their squared length, with each direction of k weighted by its splitting squared. Rashba's pattern makes up 23% of the spins' squared length, with the same weights.", "Spins at the conduction edge: the band's two branches lie within 1 meV of each other. Near Γ they have no splitting that is linear in k, or one with a coefficient under 0.05 eV Å. The fit gives about 0.020, which is too small to be resolved here."]}, "run_times": {"this_property": ["r²SCAN single point, 2 runs (12 atoms): 15 s (45 k-points) and 33 s (144 k-points) on 4 vCPUs (Intel Xeon).", "r²SCAN single point with band energies (12 atoms, 45 k-points, bands at 67 k-points): 14 s on 16 vCPUs (Intel Xeon).", "r²SCAN single point with band energies (12 atoms, 45 k-points, bands at 14 k-points): 22 s on 4 vCPUs (Intel Xeon).", "r²SCAN+SOC single point with band energies (12 atoms, 45 k-points, with a search for the band edges over many further k-points): 1.8 min on 16 vCPUs (Intel Xeon).", "Together these used 36 vCPU-minutes."]}}